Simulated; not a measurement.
{"formula": "TiAu", "space_group": "P4/mmm", "property": "relaxed structure and formation energy", "method": {"name": "r²SCAN", "program": "our DFT code", "known_error": "On alloys and other crystals with few anions or none in our tests, it missed measured formation enthalpies by 0.05 eV per atom and volumes by 1.5% on average."}, "notes": ["A learned potential took the relaxation's first steps, and DFT finished it. No distortion of lower symmetry was looked for, except any that an order of spins or orbitals brings, so the crystal may be unstable against one.", "The values with spin–orbit coupling rest on a further run, with no atom moved and the spins started along c. All the others leave it out. In our tests on six compounds, our DFT code and VASP differed by 0.01 eV per atom on average in the coupling's effect on the formation energy.", "The hull is built from a list of measured and predicted phases of these elements, in the same method. Most of those were relaxed by a learned potential and then loosely by DFT, which in a few left the potential's cell as it was.", "In our tests the cohesive energies of 22 transition metals missed by 0.4 eV per atom on average, and a compound carries its elements' errors in proportion.", "The states at the Fermi level are averaged over about 0.1 eV.", "The formation energy is relative to ω-Ti (lower in r²SCAN than its usual form) and fcc Au.", "r²SCAN can give a metal moments that are too large, or that the real one lacks, and can choose the wrong order."], "caution": "Some of these results are doubtful; see the notes after them.", "values": {"formation_energy_eV_per_atom": -0.431, "energy_above_hull_meV_per_atom": 47, "cohesive_energy_eV_per_atom": 4.48, "band_gap_eV": 0.0, "states_at_fermi_level_per_eV_per_atom": 0.75, "unenhanced_sommerfeld_coefficient_mJ_per_K2_per_mol_of_atoms": 1.76, "density_g_per_cm3": 12.02, "volume_Å3_per_atom": 16.91, "magnetic_order": "antiferromagnetic", "kind_of_order_is_decided_in_this_method": true, "net_moment_μB_per_formula_unit": 0.0, "formation_energy_with_spin_orbit_eV_per_atom": -0.471, "band_gap_with_spin_orbit_eV": 0.0, "states_at_fermi_level_with_spin_orbit_per_eV_per_atom": 0.75, "dimensions_of_bonding": 3, "is_polar": false, "nearest_neighbours_Å": {"Ti–Au": 2.86}, "neighbours": {"Ti": "8 Au at 2.86 Å and 4 Ti at 2.93 Å [cuboctahedron]", "Au": "8 Ti at 2.86 Å and 4 Au at 2.93 Å [cuboctahedron]"}, "lowest_mixture_of_other_formulas": [{"formula": "Ti3Au4", "space_group": "I4/mmm", "share_of_atoms": 0.778, "formation_energy_eV_per_atom": -0.475, "structure_is_by_analogy": true}, {"formula": "Ti3Au", "space_group": "Pm-3n", "share_of_atoms": 0.222, "formation_energy_eV_per_atom": -0.387, "structure_is_from": "the Materials Project"}], "energy_above_that_mixture_meV_per_atom": 24}, "measured": ["The measured melting point is 1768 K, for the crystal whose published structure has space group Pm-3m (quoted by Svanidze et al., arXiv:1410.7308, 2014).", "Measured on TiAu (Pm-3m): volume 17.23 Å³/atom (diffraction)."], "structure": {"cell": {"a": 2.93, "c": 3.938}, "sites": [["Ti", "1a", 0, 0, 0], ["Au", "1d", 0.5, 0.5, 0.5]], "relaxed_in": "r²SCAN", "before_relaxation": {"source": "a calculated one from the Materials Project", "space_group": "Pm-3m", "cell": {"a": 3.279}, "sites": [["Ti", "1a", 0, 0, 0], ["Au", "1b", 0.5, 0.5, 0.5]]}}, "notes_on_the_results": {"notes": ["The crystal's relaxation began in space group Pm-3m with 2 atoms in the primitive cell, and didn't keep that symmetry.", "The crystal lies 47 meV per atom above another structure of this formula, one from the Materials Project in space group Pmma. That structure has a formation energy of −0.478 eV per atom and 16.8 Å³ per atom, and is listed with 4 atoms in its primitive cell. On its own mesh of k-points, that structure's gap is zero in r²SCAN (a full calculation may find another magnetic order). The Materials Project or the COD lists a sample in that space group.", "Against the structure on which the magnetic orders were first compared, the lowest one's relaxation strains the crystal by up to 19.0%."]}, "run_times": {"relaxation_and_ground_state": ["Our DFT code, r²SCAN single point, 8 runs: from 3 s (2 atoms, 2,000 k-points, light settings) to 25 s (4 atoms, 1,000 k-points, spin-polarised, light settings) on 4 vCPUs, summing to 84 s.", "Our DFT code, r²SCAN single point, 2 runs (8 atoms, spin-polarised): 25 s (1,728 k-points) and 32 s (864 k-points, light settings) on 16 vCPUs (Intel Xeon).", "Our DFT code, r²SCAN relaxation, 6 runs (spin-polarised): from 23 s (4 atoms, 512 k-points, 7 steps) to 46 s (4 atoms, 588 k-points, 5 steps) on 4 vCPUs, summing to 3.3 min.", "Our DFT code, r²SCAN relaxation, 5 runs (spin-polarised): from 13 s (8 atoms, 324 k-points, 5 steps) to 36 s (8 atoms, 256 k-points, 13 steps) on 16 vCPUs (AMD EPYC), summing to 2.3 min.", "Our DFT code, r²SCAN single point with band energies (4 atoms, 3,072 k-points, bands at 286 k-points, spin-polarised): 19 s on 16 vCPUs (Intel Xeon).", "Our DFT code, r²SCAN single point with density of states (4 atoms, 2,000 k-points, spin-polarised): 12 s on 4 vCPUs (AMD EPYC 9R05).", "Our DFT code, r²SCAN+SOC single point with density of states (4 atoms, 2,000 k-points): 2.6 min on 4 vCPUs (Intel Xeon 6975P-C).", "Together these used 87 vCPU-minutes."]}}